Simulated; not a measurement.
{"formula": "Ca5YTe6", "space_group": "C2/m", "property": "orbital make-up of the electronic states", "method": {"name": "r²SCAN+rVV10, with Löwdin's projections of the states", "program": "our DFT code", "known_error": "In our tests on 61 crystals, our DFT code and VASP agreed within 0.05 eV on a centre and 1 point on a share nine times in ten, but another choice of orbitals often changes a share by 10 to 60% of itself, and typically moves a centre by 0.1 eV, or by 0.3 for an early metal's d and 0.7 for a metal's p."}, "notes": ["Our DFT code projects the states on free atoms' orbitals, made orthogonal by Löwdin's method, and our own script averages over energy, so counts and shares are approximate.", "A shell's centre is the mean energy of the middle 80% of its filled states, over all its element's atoms, and its marks are the means around their 10% and 90% points. Its count includes its share of the bonds, so a formally empty shell has one too.", "Energies are from the Fermi level, and states are counted down to −17 eV. A shell may have gaps between its marks, so its centre is a mean and needn't be a level. Weight in a distant band can pull a mark far out, and the centre too.", "Densities of states are of both spins, and are converged to about 5%, except beside narrow peaks and in dips. Those at the Fermi level are averaged over about 0.1 eV, so beside a steep edge they take in its tail.", "The rest of the states lies in shells that aren't named, such as most elements' outer s, or in no orbital, as between the atoms. Most metals' empty p shells aren't projected on, so their neighbours' counts and shares take in part of that weight.", "The empty d shell of Ca is projected on for the shares, and not for the counts.", "The d shells of Ca and Y are wide enough to take in part of the neighbours' states, so their weight in the filled states and at the Fermi level can be too high.", "These states are calculated without spin–orbit coupling, which would split Te 5p."], "structure": {"cell": {"a": 7.709, "b": 13.349, "c": 7.708, "beta": 109.48}, "sites": [["Ca", "2a", 0, 0, 0], ["Ca", "4g", 0, 0.332, 0], ["Ca", "4h", 0, 0.1664, 0.5], ["Y", "2d", 0, 0.5, 0.5], ["Te", "4i", 0.254, 0, 0.7479], ["Te", "8j", 0.2469, 0.3355, 0.7473]], "relaxed_in": "r²SCAN+rVV10", "starting_structure": "a calculated one from the Alexandria database"}, "values": {"filled_shells": {"Y 4d": {"electrons_per_atom": 2.1, "centre_eV": null, "lower_mark_eV": null, "upper_mark_eV": -0.2}, "Te 5s": {"electrons_per_atom": 1.8, "centre_eV": -12.42, "lower_mark_eV": -12.7, "upper_mark_eV": -12.2}, "Te 5p": {"electrons_per_atom": 5.2, "centre_eV": -4.0, "lower_mark_eV": -5.2, "upper_mark_eV": -3.1}}, "states_at_the_fermi_level_per_eV_per_atom": 0.24, "mean_states_per_eV_per_atom_in_ranges_from_the_fermi_level": {"−1.5 to 0 eV": 0.056, "−0.3 to 0 eV": 0.19, "0 to 0.3 eV": 0.33, "0 to 1.5 eV": 0.5}, "shares_at_the_fermi_level_percent": {"Ca 3d": 51, "Y 4d": 35, "Te 5p": 6, "the rest": 8}, "states_at_the_fermi_level_per_eV_per_atom_of_its_element": {"Ca 3d": 0.29, "Y 4d": 1.0, "Te 5s": 0.001, "Te 5p": 0.027}}, "ground_state": {"method": "r²SCAN+rVV10", "program": "our DFT code", "energy_above_hull_meV_per_atom": 17, "magnetic_order": "none"}, "notes_on_the_results": {"notes": ["Part of Y 4d lies far down, among the s bands, which pull its lower mark down to −9.9 eV, and can pull its centre too, which comes out at −3.94 eV, so neither is given as a value.", "Within 1.5 eV of the Fermi level the density of states, per eV and atom and averaged over about 0.1 eV, is highest (1.03) at the upper end of that range. Unaveraged, it is under 0.002, as in a gap or a very light band, from about −2.25 to −0.65 eV.", "The remaining notes are on the crystal's structure and ground state.", "The ground state's Fermi level lies about 0.6 eV above a gap of about 1.6 eV, with 1 electron between them for every 12 atoms."]}, "run_times": {"this_property": ["Our DFT code, r²SCAN+rVV10 single point with density of states, 2 runs (12 atoms, 180 k-points, 1,089-point k-mesh for the density of states): 60 to 78 s each on 16 vCPUs (AMD EPYC).", "Of these, the runs added for the analysis of the shells (methods run: r²SCAN+rVV10) used 16 vCPU-minutes.", "Of these, the runs added for the analysis of the Fermi level (methods run: r²SCAN+rVV10) used 21 vCPU-minutes.", "A calculation may also rest on runs that weren't added for it."]}}